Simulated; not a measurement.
{"formula": "Ba3BiO3Cl3", "space_group": "Pnma", "property": "lattice thermal conductivity", "of": {"temperature_K": 600}, "method": {"name": "the phonons' Boltzmann equation with three-phonon, four-phonon and isotope scattering, and wave-like tunnelling between branches, on forces from r²SCAN+rVV10", "program": "The DFT code, phono3py 4.13 and FourPhonon 1.3, with our own scripts for the force constants", "known_error": "In our tests near 300 K, some in PBEsol, crystals that were too anharmonic for this method or had imaginary modes came out at 0.3 to 4 times the measured value."}, "notes": ["An element's sites are numbered in the order in which the structure lists them.", "Wavevectors q are in the reciprocal axes of the conventional cell.", "The vibrations are calculated without spin–orbit coupling, which can shift them with such heavy atoms.", "The remaining notes are on the crystal's structure and ground state.", "Without spin–orbit coupling, a wide gap in r²SCAN+rVV10 of an oxide of Bi is typically within about 10% of the measured edge of absorption.", "With spin–orbit coupling a gap in r²SCAN+rVV10 is usually too narrow, so it needn't be nearer the real one than the gap without."], "caution": "Some of these results are doubtful; see the notes after them.", "values": {"conductivity_W_per_m_K": null}, "structure": {"cell": {"a": 7.008, "b": 12.008, "c": 11.963}, "sites": [["Ba", "4c", 0.1479, 0.25, 0.0244], ["Ba", "8d", 0.1714, 0.0685, 0.3884], ["Bi", "4c", 0.0962, 0.25, 0.6309], ["O", "4c", 0.2839, 0.25, 0.4985], ["O", "8d", 0.0712, 0.6277, 0.4444], ["Cl", "4c", 0.4143, 0.25, 0.234], ["Cl", "8d", 0.1135, 0.5061, 0.135]], "relaxed_in": "r²SCAN+rVV10", "starting_structure": "a measured one from the Crystallography Open Database"}, "ground_state": {"method": "r²SCAN+rVV10", "program": "dft", "energy_above_hull_meV_per_atom": 0, "magnetic_order": "none"}, "notes_on_the_results": {"notes": ["The conductivity isn't settled, since at 600 K the calculated widths of its phonons are on average 8.2% of their frequencies, and we trust this perturbation theory only up to 8%. The fitted force constants give no imaginary phonon.", "The solution itself came to 0.59 W/(m K), as a mean over directions. That and the figures below may be far off, and count as no values. In our tests, crystals that were too anharmonic mostly came out at 0.4 to 0.9 times their measured conductivities, but CuI at 4 times. The force constants were fitted to the forces in 36 randomly displaced supercells, with Born charges found by perturbation theory with r²SCAN.", "By direction, the solution came to 0.68 W/(m K) along a, 0.73 along b and 0.35 along c.", "The heat capacity is 1.60 MJ/(m³ K). In displacements as large as classical thermal motion's, the cubic forces are 29% of the harmonic ones. The strongest bonds set that figure, which says little of a loosely held atom. Over all the modes, most of which carry little heat, the phonons' widths are on average 8.2% of their frequencies. Four-phonon collisions make 17% of the scattering of those that carry the heat.", "Half of the heat is carried by phonons below 27 cm⁻¹, and nine tenths below 130, in a spectrum that reaches 616 and whose widest gap runs from 393 to 500. Half is carried by free paths of over 7.9 nm, in modes that hold 0.69% of the heat capacity. Half is carried by phonons that are faster than 1.5 km/s, and half by those that live longer than 4.7 ps. These medians follow whichever modes still carry the heat, so more scattering can raise them. Those figures are of the mean over directions. In the worst one, half of the heat is carried by modes that hold 0.24% of the heat capacity, and the carriers' velocities have a median component that way of 0.98 km/s, and their lifetimes a median of 5.8 ps. In the best, those are 0.49%, 1.5 km/s and 4.3 ps.", "By frequency, in steps of 50 cm⁻¹ from zero, the shares of the heat are 78, 10, 3, 3, 1, 0 and 1%, with 4% above 350. By branch, counted from the lowest at each wavevector, the first 6 carry 15, 19, 20, 11, 4 and 3%, and the other 114 together 28%.", "These are the 8 modes with the largest shares of the heat on this mesh of 175 wavevectors, each with its number of equivalent wavevectors, its frequency, speed and lifetime, and their joint share: branch 3 at q = (1/7, 0, 0), ×2, 25 cm⁻¹, 3.5 km/s, 17 ps, 6.0%; branch 3 at q = (0, 1/5, 0), ×2, 22 cm⁻¹, 3.7 km/s, 13 ps, 4.0%; branch 4 at q = (1/7, 0, 1/5), ×4, 28 cm⁻¹, 3.1 km/s, 8.7 ps, 3.9%; branch 3 at q = (0, 1/5, 1/5), ×4, 25 cm⁻¹, 3.2 km/s, 8.2 ps, 3.4%; branch 2 at q = (1/7, 1/5, 1/5), ×8, 20 cm⁻¹, 1.9 km/s, 8.6 ps, 2.4%; branch 2 at q = (1/7, 1/5, 0), ×4, 18 cm⁻¹, 2.0 km/s, 14 ps, 2.4%; branch 3 at q = (0, 0, 1/5), ×2, 13 cm⁻¹, 2.3 km/s, 17 ps, 2.0%; branch 1 at q = (0, 1/5, 0), ×2, 9 cm⁻¹, 1.6 km/s, 33 ps, 1.9%. The modes nearest Γ also stand for the longer waves that the mesh misses, so their shares, and those of the lowest frequencies, depend on the mesh. The four-phonon rates are sampled at random, so the lifetime and share of a mode that is scattered mostly that way can be far off.", "It would be 13% higher without four-phonon scattering, the same with one isotope of each element, and the same by relaxation times, which treat every collision as resisting the flow. Tunnelling between modes gives 40% of it, or 0.24 W/(m K), which is left out of the shares of the heat above. Our own correction for the longest sound waves, which phono3py's mesh samples poorly, gives 9% of the conductivity. In grains of 100 nm, whose walls scatter every phonon, it is 0.54 W/(m K), or 92% as much. That includes 0.24 W/(m K) of tunnelling, which was calculated again with the walls' scattering added to the modes' widths. Of the heat in those grains, tunnelling aside, half is carried below 28 cm⁻¹ and nine tenths below 152, and the lowest three branches carry 49%. With tunnelling, the conductivity within such a grain is 0.62 W/(m K) along a, 0.67 along b and 0.32 along c. Tunnelling isn't calculated again for the mean values without four-phonon scattering and with one isotope of each element, but is held at 0.24 W/(m K).", "By the fitted force constants, the lowest optical mode at Γ is 24 cm⁻¹, moving the atoms mostly along b, with 45% of its kinetic energy on Ba (31% on Ba2 and 15% on Ba1) and 40% on Bi; and the lowest mode of the waves that double the cell, at q = (0, 0, 1/2), is 19 cm⁻¹, moving the atoms mostly along b, with 52% of its kinetic energy on Ba (33% on Ba2 and 18% on Ba1), 31% on Bi and 11% on Cl. Under 40 cm⁻¹ the fit can be off by tens of cm⁻¹, and can hide a weak instability. A mode can be low because its atoms are heavy, so these shares needn't show which atom is held most loosely.", "At 600 K its phonons are strongly damped. Heat then also shifts their frequencies, which is left out, and can change the value by a third or more.", "A separate calculation of its harmonic spectrum, by frozen waves, found no imaginary mode at its own wavevectors.", "The remaining notes are on the crystal's structure and ground state.", "The ground state's band edges weren't searched for again with spin–orbit coupling, so its gap with that may be too wide."]}, "run_times": {"this_property": ["Drawing of randomly displaced supercells: 2 s on 4 vCPUs (AMD EPYC).", "r²SCAN+rVV10 single point, 40 runs: from 11 s (120 atoms, 1 k-point) to 1.9 min (200 atoms, 2 k-points) on 16 vCPUs, summing to 20 min.", "r²SCAN DFPT permittivity and Born charges with their ground state (40 atoms, 12 k-points, further k-points of its own for the field's response): 66 s on 16 vCPUs (AMD EPYC).", "phono3py and FourPhonon, phonon Boltzmann transport with three-phonon scattering and randomly sampled four-phonon processes, after a fit of force constants to given forces (40 atoms, 175 three-phonon q-points): 7.8 min on 16 vCPUs (AMD EPYC).", "Together these used 7.6 vCPU-hours."]}}